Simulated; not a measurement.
{"series": "X–H + H on an anion → bare X + H₂, in a cell of charge +1 (X is the site's own atom), at the dangling bond that H114 leaves in a stack of HfO₂/SiO₂ on Si(001), and in stacks of the same bonding, by the channel's share of Ge", "what_changes": "the channel's share of Ge", "about": "These values are gathered from the members' own records, and the series may have further members that aren't given here. A pair of members is compared in the methods that have both. The methods disagree on it if two put it in opposite orders, each by more than any stated margin, and it's otherwise too close to tell if one is within that margin. Signs are counted likewise. A percentage is null where the mean size is within the margin. Agreement between methods doesn't show that they're right.", "quantities": [{"quantity": "the barrier from the start, in eV", "methods_and_checks": [{"for": ["0%: a dangling bond on Si, backed by two Si and one O, with Si"], "about": "Plane-wave PAW DFT, with waves that fade out about a cutoff of 510 eV and end at 561, the one k-point (¼, ¼, ¼) and 0.01 eV of Gaussian smearing. A learned potential proposed each route, and r²SCAN and HSE06 each relaxed its ends and its elastic band, unless a member's note says otherwise. The other hybrids are single points on HSE06's path, and the other functionals on r²SCAN's. Each member has its own lowest route, so the partner atoms can differ, as well as what the series changes. A route has a start and an end. Each is this route's own local minimum, with the reactants or the products side by side, and their lowest form can lie well under it. A site alone was relaxed once from the clean stack's structure, with no search for lower forms. Against 10 measured activation energies of H₂'s reaction with dangling bonds and of the H's loss, with zero-point terms, HSE06 was 0.35 eV off on average (16% of their size). That missed our marks, but beat predicting no change between like cases. The others' mean misses were: HISS 0.36 eV (17%), r²SCAN 0.39 eV (18%). At the Si and Ge of a channel, its barriers counted from H₂ in the gas were on average 0.33 eV too low (21%), and its energies to free an H atom 0.48 eV too high (18%). Some of the measured barriers count from H₂ dissolved in the oxide, which could move that first error by 0.1 eV (6%) either way. Those are all in Si, SiGe, SiC or SiO₂, and no other material's, passivant's or step's energy was checked. For HfO₂/SiO₂ on Si(001), the HSE06 barrier for holes from Si into amorphous SiO₂, as a mean over its interfaces, is 0.61 eV (14%) under the median of 4 laboratories' measurements. For HfO₂/SiO₂ on Si(001), the HSE06 barrier for holes from amorphous HfO₂ into amorphous SiO₂, as a mean over its interfaces, is 0.54 eV (53%) under the median of 2 laboratories' measurements. For HfO₂/SiO₂ on Si(001), the HSE06 barrier for electrons from the valence edge of Si into amorphous SiO₂, as a mean over its interfaces, is 0.63 eV (15%) under the median of 2 laboratories' measurements. "}, {"for": ["25%: a dangling bond on Si, backed by two Ge and one O, with Si₀.₇₅Ge₀.₂₅"], "about": "Plane-wave PAW DFT, with waves that fade out about a cutoff of 510 eV and end at 561, the one k-point (¼, ¼, ¼) and 0.01 eV of Gaussian smearing. A learned potential proposed each route, and r²SCAN and HSE06 each relaxed its ends and its elastic band, unless a member's note says otherwise. The other hybrids are single points on HSE06's path, and the other functionals on r²SCAN's. Each member has its own lowest route, so the partner atoms can differ, as well as what the series changes. A route has a start and an end. Each is this route's own local minimum, with the reactants or the products side by side, and their lowest form can lie well under it. A site alone was relaxed once from the clean stack's structure, with no search for lower forms. Against 10 measured activation energies of H₂'s reaction with dangling bonds and of the H's loss, with zero-point terms, HSE06 was 0.35 eV off on average (16% of their size). That missed our marks, but beat predicting no change between like cases. The others' mean misses were: HISS 0.36 eV (17%), r²SCAN 0.39 eV (18%). At the Si and Ge of a channel, its barriers counted from H₂ in the gas were on average 0.33 eV too low (21%), and its energies to free an H atom 0.48 eV too high (18%). Some of the measured barriers count from H₂ dissolved in the oxide, which could move that first error by 0.1 eV (6%) either way. Those are all in Si, SiGe, SiC or SiO₂, and no other material's, passivant's or step's energy was checked. For HfO₂/SiO₂ on Si₀.₇₅Ge₀.₂₅(001), the HSE06 barrier for holes from amorphous HfO₂ into amorphous SiO₂, as a mean over its interfaces, is 0.54 eV (53%) under the median of 2 laboratories' measurements. "}, {"for": ["50%: a dangling bond on Si, backed by one Ge, one O and one Si, with Si₀.₅Ge₀.₅"], "about": "Plane-wave PAW DFT, with waves that fade out about a cutoff of 510 eV and end at 561, the one k-point (¼, ¼, ¼) and 0.01 eV of Gaussian smearing. A learned potential proposed each route, and r²SCAN and HSE06 each relaxed its ends and its elastic band, unless a member's note says otherwise. The other hybrids are single points on HSE06's path, and the other functionals on r²SCAN's. Each member has its own lowest route, so the partner atoms can differ, as well as what the series changes. A route has a start and an end. Each is this route's own local minimum, with the reactants or the products side by side, and their lowest form can lie well under it. A site alone was relaxed once from the clean stack's structure, with no search for lower forms. Against 10 measured activation energies of H₂'s reaction with dangling bonds and of the H's loss, with zero-point terms, HSE06 was 0.35 eV off on average (16% of their size). That missed our marks, but beat predicting no change between like cases. The others' mean misses were: HISS 0.36 eV (17%), r²SCAN 0.39 eV (18%). At the Si and Ge of a channel, its barriers counted from H₂ in the gas were on average 0.33 eV too low (21%), and its energies to free an H atom 0.48 eV too high (18%). Some of the measured barriers count from H₂ dissolved in the oxide, which could move that first error by 0.1 eV (6%) either way. Those are all in Si, SiGe, SiC or SiO₂, and no other material's, passivant's or step's energy was checked. For HfO₂/SiO₂ on Si₀.₅Ge₀.₅(001), the HSE06 barrier for holes from amorphous HfO₂ into amorphous SiO₂, as a mean over its interfaces, is 0.54 eV (53%) under the median of 2 laboratories' measurements. For HfO₂/SiO₂ on Si₀.₅Ge₀.₅(001), the HSE06 barrier for electrons from Si₀.₅Ge₀.₅ into amorphous SiO₂, as a mean over its interfaces, is 0.75 eV (24%) under one laboratory's measurement. "}], "members": [{"member": "0%: a dangling bond on Si, backed by two Si and one O, with Si", "note": "In r²SCAN another route's start, with the reactants placed otherwise, lies 0.34 eV under this one's, so the barrier from there is that much higher.", "HSE06": 0.9, "HISS": 1.06, "r²SCAN": 0.75}, {"member": "25%: a dangling bond on Si, backed by two Ge and one O, with Si₀.₇₅Ge₀.₂₅", "note": "In r²SCAN another route's start, with the reactants placed otherwise, lies 0.95 eV under this one's, so the barrier from there is that much higher.", "HSE06": 0.88, "HISS": 1.04, "r²SCAN": 0.74}, {"member": "50%: a dangling bond on Si, backed by one Ge, one O and one Si, with Si₀.₅Ge₀.₅", "note": "In r²SCAN another route's start, with the reactants placed otherwise, lies 0.34 eV under this one's, so the barrier from there is that much higher.", "HSE06": 0.9, "HISS": 1.06, "r²SCAN": 0.75}], "agreement": {"margin": 0.05, "all methods": {"on_each_member's_sign": {"agree": 3, "disagree": 0}, "on_each_pair's_order": {"agree": 0, "disagree": 0, "too_close_to_tell": 3}}, "HISS against HSE06": {"on_each_member's_sign": {"agree": 3, "disagree": 0}, "on_each_pair's_order": {"agree": 0, "disagree": 0, "too_close_to_tell": 3}, "mean_difference": 0.16, "mean_absolute_difference_as_percent_of_the_mean_size": 17.9, "mean_absolute_difference_in_changes_between_members_as_percent_of_their_mean_size": null}, "r²SCAN against HSE06": {"on_each_member's_sign": {"agree": 3, "disagree": 0}, "on_each_pair's_order": {"agree": 0, "disagree": 0, "too_close_to_tell": 3}, "mean_difference": -0.147, "mean_absolute_difference_as_percent_of_the_mean_size": 16.4, "mean_absolute_difference_in_changes_between_members_as_percent_of_their_mean_size": null}}}, {"quantity": "the reverse barrier, in eV", "methods_and_checks": [{"for": ["0%: a dangling bond on Si, backed by two Si and one O, with Si"], "about": "Plane-wave PAW DFT, with waves that fade out about a cutoff of 510 eV and end at 561, the one k-point (¼, ¼, ¼) and 0.01 eV of Gaussian smearing. A learned potential proposed each route, and r²SCAN and HSE06 each relaxed its ends and its elastic band, unless a member's note says otherwise. The other hybrids are single points on HSE06's path, and the other functionals on r²SCAN's. Each member has its own lowest route, so the partner atoms can differ, as well as what the series changes. A route has a start and an end. Each is this route's own local minimum, with the reactants or the products side by side, and their lowest form can lie well under it. A site alone was relaxed once from the clean stack's structure, with no search for lower forms. Against 10 measured activation energies of H₂'s reaction with dangling bonds and of the H's loss, with zero-point terms, HSE06 was 0.35 eV off on average (16% of their size). That missed our marks, but beat predicting no change between like cases. The others' mean misses were: HISS 0.36 eV (17%), r²SCAN 0.39 eV (18%). At the Si and Ge of a channel, its barriers counted from H₂ in the gas were on average 0.33 eV too low (21%), and its energies to free an H atom 0.48 eV too high (18%). Some of the measured barriers count from H₂ dissolved in the oxide, which could move that first error by 0.1 eV (6%) either way. Those are all in Si, SiGe, SiC or SiO₂, and no other material's, passivant's or step's energy was checked. For HfO₂/SiO₂ on Si(001), the HSE06 barrier for holes from Si into amorphous SiO₂, as a mean over its interfaces, is 0.61 eV (14%) under the median of 4 laboratories' measurements. For HfO₂/SiO₂ on Si(001), the HSE06 barrier for holes from amorphous HfO₂ into amorphous SiO₂, as a mean over its interfaces, is 0.54 eV (53%) under the median of 2 laboratories' measurements. For HfO₂/SiO₂ on Si(001), the HSE06 barrier for electrons from the valence edge of Si into amorphous SiO₂, as a mean over its interfaces, is 0.63 eV (15%) under the median of 2 laboratories' measurements. "}, {"for": ["25%: a dangling bond on Si, backed by two Ge and one O, with Si₀.₇₅Ge₀.₂₅"], "about": "Plane-wave PAW DFT, with waves that fade out about a cutoff of 510 eV and end at 561, the one k-point (¼, ¼, ¼) and 0.01 eV of Gaussian smearing. A learned potential proposed each route, and r²SCAN and HSE06 each relaxed its ends and its elastic band, unless a member's note says otherwise. The other hybrids are single points on HSE06's path, and the other functionals on r²SCAN's. Each member has its own lowest route, so the partner atoms can differ, as well as what the series changes. A route has a start and an end. Each is this route's own local minimum, with the reactants or the products side by side, and their lowest form can lie well under it. A site alone was relaxed once from the clean stack's structure, with no search for lower forms. Against 10 measured activation energies of H₂'s reaction with dangling bonds and of the H's loss, with zero-point terms, HSE06 was 0.35 eV off on average (16% of their size). That missed our marks, but beat predicting no change between like cases. The others' mean misses were: HISS 0.36 eV (17%), r²SCAN 0.39 eV (18%). At the Si and Ge of a channel, its barriers counted from H₂ in the gas were on average 0.33 eV too low (21%), and its energies to free an H atom 0.48 eV too high (18%). Some of the measured barriers count from H₂ dissolved in the oxide, which could move that first error by 0.1 eV (6%) either way. Those are all in Si, SiGe, SiC or SiO₂, and no other material's, passivant's or step's energy was checked. For HfO₂/SiO₂ on Si₀.₇₅Ge₀.₂₅(001), the HSE06 barrier for holes from amorphous HfO₂ into amorphous SiO₂, as a mean over its interfaces, is 0.54 eV (53%) under the median of 2 laboratories' measurements. "}, {"for": ["50%: a dangling bond on Si, backed by one Ge, one O and one Si, with Si₀.₅Ge₀.₅"], "about": "Plane-wave PAW DFT, with waves that fade out about a cutoff of 510 eV and end at 561, the one k-point (¼, ¼, ¼) and 0.01 eV of Gaussian smearing. A learned potential proposed each route, and r²SCAN and HSE06 each relaxed its ends and its elastic band, unless a member's note says otherwise. The other hybrids are single points on HSE06's path, and the other functionals on r²SCAN's. Each member has its own lowest route, so the partner atoms can differ, as well as what the series changes. A route has a start and an end. Each is this route's own local minimum, with the reactants or the products side by side, and their lowest form can lie well under it. A site alone was relaxed once from the clean stack's structure, with no search for lower forms. Against 10 measured activation energies of H₂'s reaction with dangling bonds and of the H's loss, with zero-point terms, HSE06 was 0.35 eV off on average (16% of their size). That missed our marks, but beat predicting no change between like cases. The others' mean misses were: HISS 0.36 eV (17%), r²SCAN 0.39 eV (18%). At the Si and Ge of a channel, its barriers counted from H₂ in the gas were on average 0.33 eV too low (21%), and its energies to free an H atom 0.48 eV too high (18%). Some of the measured barriers count from H₂ dissolved in the oxide, which could move that first error by 0.1 eV (6%) either way. Those are all in Si, SiGe, SiC or SiO₂, and no other material's, passivant's or step's energy was checked. For HfO₂/SiO₂ on Si₀.₅Ge₀.₅(001), the HSE06 barrier for holes from amorphous HfO₂ into amorphous SiO₂, as a mean over its interfaces, is 0.54 eV (53%) under the median of 2 laboratories' measurements. For HfO₂/SiO₂ on Si₀.₅Ge₀.₅(001), the HSE06 barrier for electrons from Si₀.₅Ge₀.₅ into amorphous SiO₂, as a mean over its interfaces, is 0.75 eV (24%) under one laboratory's measurement. "}], "members": [{"member": "0%: a dangling bond on Si, backed by two Si and one O, with Si", "note": "In r²SCAN another route's start, with the reactants placed otherwise, lies 0.34 eV under this one's, so the barrier from there is that much higher.", "HSE06": 0.58, "HISS": 0.68, "r²SCAN": 0.6}, {"member": "25%: a dangling bond on Si, backed by two Ge and one O, with Si₀.₇₅Ge₀.₂₅", "note": "In r²SCAN another route's start, with the reactants placed otherwise, lies 0.95 eV under this one's, so the barrier from there is that much higher.", "HSE06": 0.58, "HISS": 0.69, "r²SCAN": 0.61}, {"member": "50%: a dangling bond on Si, backed by one Ge, one O and one Si, with Si₀.₅Ge₀.₅", "note": "In r²SCAN another route's start, with the reactants placed otherwise, lies 0.34 eV under this one's, so the barrier from there is that much higher.", "HSE06": 0.68, "HISS": 0.78, "r²SCAN": 0.71}], "agreement": {"margin": 0.05, "all methods": {"on_each_member's_sign": {"agree": 3, "disagree": 0}, "on_each_pair's_order": {"agree": 2, "disagree": 0, "too_close_to_tell": 1}}, "HISS against HSE06": {"on_each_member's_sign": {"agree": 3, "disagree": 0}, "on_each_pair's_order": {"agree": 2, "disagree": 0, "too_close_to_tell": 1}, "mean_difference": 0.103, "mean_absolute_difference_as_percent_of_the_mean_size": 16.8, "mean_absolute_difference_in_changes_between_members_as_percent_of_their_mean_size": 10.0}, "r²SCAN against HSE06": {"on_each_member's_sign": {"agree": 3, "disagree": 0}, "on_each_pair's_order": {"agree": 2, "disagree": 0, "too_close_to_tell": 1}, "mean_difference": 0.0267, "mean_absolute_difference_as_percent_of_the_mean_size": 4.3, "mean_absolute_difference_in_changes_between_members_as_percent_of_their_mean_size": 10.0}}}, {"quantity": "the reaction energy, in eV", "methods_and_checks": [{"for": ["0%: a dangling bond on Si, backed by two Si and one O, with Si"], "about": "Plane-wave PAW DFT, with waves that fade out about a cutoff of 510 eV and end at 561, the one k-point (¼, ¼, ¼) and 0.01 eV of Gaussian smearing. A learned potential proposed each route, and r²SCAN and HSE06 each relaxed its ends and its elastic band, unless a member's note says otherwise. The other hybrids are single points on HSE06's path, and the other functionals on r²SCAN's. Each member has its own lowest route, so the partner atoms can differ, as well as what the series changes. A route has a start and an end. Each is this route's own local minimum, with the reactants or the products side by side, and their lowest form can lie well under it. A site alone was relaxed once from the clean stack's structure, with no search for lower forms. Against 10 measured activation energies of H₂'s reaction with dangling bonds and of the H's loss, with zero-point terms, HSE06 was 0.35 eV off on average (16% of their size). That missed our marks, but beat predicting no change between like cases. The others' mean misses were: HISS 0.36 eV (17%), r²SCAN 0.39 eV (18%). At the Si and Ge of a channel, its barriers counted from H₂ in the gas were on average 0.33 eV too low (21%), and its energies to free an H atom 0.48 eV too high (18%). Some of the measured barriers count from H₂ dissolved in the oxide, which could move that first error by 0.1 eV (6%) either way. Those are all in Si, SiGe, SiC or SiO₂, and no other material's, passivant's or step's energy was checked. For HfO₂/SiO₂ on Si(001), the HSE06 barrier for holes from Si into amorphous SiO₂, as a mean over its interfaces, is 0.61 eV (14%) under the median of 4 laboratories' measurements. For HfO₂/SiO₂ on Si(001), the HSE06 barrier for holes from amorphous HfO₂ into amorphous SiO₂, as a mean over its interfaces, is 0.54 eV (53%) under the median of 2 laboratories' measurements. For HfO₂/SiO₂ on Si(001), the HSE06 barrier for electrons from the valence edge of Si into amorphous SiO₂, as a mean over its interfaces, is 0.63 eV (15%) under the median of 2 laboratories' measurements. "}, {"for": ["25%: a dangling bond on Si, backed by two Ge and one O, with Si₀.₇₅Ge₀.₂₅"], "about": "Plane-wave PAW DFT, with waves that fade out about a cutoff of 510 eV and end at 561, the one k-point (¼, ¼, ¼) and 0.01 eV of Gaussian smearing. A learned potential proposed each route, and r²SCAN and HSE06 each relaxed its ends and its elastic band, unless a member's note says otherwise. The other hybrids are single points on HSE06's path, and the other functionals on r²SCAN's. Each member has its own lowest route, so the partner atoms can differ, as well as what the series changes. A route has a start and an end. Each is this route's own local minimum, with the reactants or the products side by side, and their lowest form can lie well under it. A site alone was relaxed once from the clean stack's structure, with no search for lower forms. Against 10 measured activation energies of H₂'s reaction with dangling bonds and of the H's loss, with zero-point terms, HSE06 was 0.35 eV off on average (16% of their size). That missed our marks, but beat predicting no change between like cases. The others' mean misses were: HISS 0.36 eV (17%), r²SCAN 0.39 eV (18%). At the Si and Ge of a channel, its barriers counted from H₂ in the gas were on average 0.33 eV too low (21%), and its energies to free an H atom 0.48 eV too high (18%). Some of the measured barriers count from H₂ dissolved in the oxide, which could move that first error by 0.1 eV (6%) either way. Those are all in Si, SiGe, SiC or SiO₂, and no other material's, passivant's or step's energy was checked. For HfO₂/SiO₂ on Si₀.₇₅Ge₀.₂₅(001), the HSE06 barrier for holes from amorphous HfO₂ into amorphous SiO₂, as a mean over its interfaces, is 0.54 eV (53%) under the median of 2 laboratories' measurements. "}, {"for": ["50%: a dangling bond on Si, backed by one Ge, one O and one Si, with Si₀.₅Ge₀.₅"], "about": "Plane-wave PAW DFT, with waves that fade out about a cutoff of 510 eV and end at 561, the one k-point (¼, ¼, ¼) and 0.01 eV of Gaussian smearing. A learned potential proposed each route, and r²SCAN and HSE06 each relaxed its ends and its elastic band, unless a member's note says otherwise. The other hybrids are single points on HSE06's path, and the other functionals on r²SCAN's. Each member has its own lowest route, so the partner atoms can differ, as well as what the series changes. A route has a start and an end. Each is this route's own local minimum, with the reactants or the products side by side, and their lowest form can lie well under it. A site alone was relaxed once from the clean stack's structure, with no search for lower forms. Against 10 measured activation energies of H₂'s reaction with dangling bonds and of the H's loss, with zero-point terms, HSE06 was 0.35 eV off on average (16% of their size). That missed our marks, but beat predicting no change between like cases. The others' mean misses were: HISS 0.36 eV (17%), r²SCAN 0.39 eV (18%). At the Si and Ge of a channel, its barriers counted from H₂ in the gas were on average 0.33 eV too low (21%), and its energies to free an H atom 0.48 eV too high (18%). Some of the measured barriers count from H₂ dissolved in the oxide, which could move that first error by 0.1 eV (6%) either way. Those are all in Si, SiGe, SiC or SiO₂, and no other material's, passivant's or step's energy was checked. For HfO₂/SiO₂ on Si₀.₅Ge₀.₅(001), the HSE06 barrier for holes from amorphous HfO₂ into amorphous SiO₂, as a mean over its interfaces, is 0.54 eV (53%) under the median of 2 laboratories' measurements. For HfO₂/SiO₂ on Si₀.₅Ge₀.₅(001), the HSE06 barrier for electrons from Si₀.₅Ge₀.₅ into amorphous SiO₂, as a mean over its interfaces, is 0.75 eV (24%) under one laboratory's measurement. "}], "members": [{"member": "0%: a dangling bond on Si, backed by two Si and one O, with Si", "note": "In r²SCAN another route's start, with the reactants placed otherwise, lies 0.34 eV under this one's, so the barrier from there is that much higher.", "HSE06": 0.32, "HISS": 0.37, "r²SCAN": 0.15}, {"member": "25%: a dangling bond on Si, backed by two Ge and one O, with Si₀.₇₅Ge₀.₂₅", "note": "In r²SCAN another route's start, with the reactants placed otherwise, lies 0.95 eV under this one's, so the barrier from there is that much higher.", "HSE06": 0.3, "HISS": 0.35, "r²SCAN": 0.13}, {"member": "50%: a dangling bond on Si, backed by one Ge, one O and one Si, with Si₀.₅Ge₀.₅", "note": "In r²SCAN another route's start, with the reactants placed otherwise, lies 0.34 eV under this one's, so the barrier from there is that much higher.", "HSE06": 0.23, "HISS": 0.28, "r²SCAN": 0.04}], "agreement": {"margin": 0.05, "all methods": {"on_each_member's_sign": {"agree": 2, "disagree": 0, "too_close_to_tell": 1}, "on_each_pair's_order": {"agree": 2, "disagree": 0, "too_close_to_tell": 1}}, "HISS against HSE06": {"on_each_member's_sign": {"agree": 3, "disagree": 0}, "on_each_pair's_order": {"agree": 2, "disagree": 0, "too_close_to_tell": 1}, "mean_difference": 0.05, "mean_absolute_difference_as_percent_of_the_mean_size": 17.6, "mean_absolute_difference_in_changes_between_members_as_percent_of_their_mean_size": 0.0}, "r²SCAN against HSE06": {"on_each_member's_sign": {"agree": 2, "disagree": 0, "too_close_to_tell": 1}, "on_each_pair's_order": {"agree": 2, "disagree": 0, "too_close_to_tell": 1}, "mean_difference": -0.177, "mean_absolute_difference_as_percent_of_the_mean_size": 62.4, "mean_absolute_difference_in_changes_between_members_as_percent_of_their_mean_size": 22.2}}}]}